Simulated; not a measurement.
{"formula": "HfMoCu", "space_group": "P4/nmm", "property": "optical response and colour of a metal", "method": {"name": "r²SCAN", "program": "dft", "known_error": "In our tests on 21 metals, its reflectance near 633 nm missed the measured one by 4 percentage points in the median, but by 19 to 28 in copper, TiN and AuAl₂, and in an earlier test by 38 in VN."}, "notes": ["The spectrum is that of independent particles, without local fields or spin–orbit coupling. The free electrons' damping isn't calculated, but taken as 0.1 eV. The transitions between bands are smeared by 0.1 eV, and their lifetimes, which would smooth peaks and dips, are left out.", "A reflectance is a flat surface's at normal incidence, and the colour is that of its mirror reflection in daylight. They and ε are means over polarisations. The film is free-standing and has that mean ε, and the sunlight is AM1.5G. The sphere is far smaller than the wavelength, and a value for a range is a mean over photon energy. The dip is the lowest clear local minimum from 390 to 750 nm, and its place is only rough.", "r²SCAN puts the filled d bands of Cu too high, so any transitions from them begin too low, in a true metal by some tenths of an eV.", "The lowest plasmon is taken as the first energy at which ε₁ rises through zero with an ε₂ under 2, or under 5 if that zero is sharp. The strongest peak of energy loss can lie far higher. Over 8 eV ε₁ often grazes zero, so the plasmon can be many eV wide, and another zero could have counted. Its energy hasn't been tested against measurement."], "values": {"unscreened_plasma_energy_of_free_electrons_eV": 4.72, "least_unscreened_plasma_energy_over_polarisations_eV": 3.43, "polarisation_of_plasmon_and_onset": "across c", "lowest_plasmon_eV": 12.5, "interband_onset_eV": null, "reflectance_percent": {"450 nm": 56, "550 nm": 57, "633 nm": 52, "650 nm": 50}, "permittivity_at_633_nm": {"ε1": 16, "ε2": 24}, "dip_in_reflectance": {"wavelength_nm": 690, "reflectance_percent": 49}, "interband_ε2": {"0.5 eV": 26, "0.75 eV": 20, "1 eV": 23, "1.25 eV": 25, "1.5 eV": 24, "2 eV": 25, "3 eV": 22, "5 eV": 12}, "colour_CIELAB": {"L*": 80, "a*": -2, "b*": 0, "C*": 2}, "sunlight_absorbed_by_an_opaque_piece_percent": 44, "daylight_through_a_10_nm_film_percent": 15, "width_of_hyperbolic_range_eV": 0.0, "absorption_of_a_small_sphere_in_water_um2_per_um3": {"400 to 700 nm": 8.9, "700 to 1350 nm": 4.8}, "mean_interband_ε2_from_800_to_2500_nm": 23}, "structure": {"origin_choice": 2, "cell": {"a": 3.238, "c": 9.218}, "sites": [["Hf", "2c", 0.25, 0.25, 0.2325], ["Mo", "2c", 0.25, 0.25, 0.5804], ["Cu", "2c", 0.25, 0.25, 0.9338]], "relaxed_in": "r²SCAN", "starting_structure": "a calculated one from the Alexandria database"}, "ground_state": {"method": "r²SCAN", "program": "dft", "energy_above_hull_meV_per_atom": 17, "magnetic_order": "none"}, "notes_on_the_results": {"notes": ["The free electrons' plasma energy is 4.72 eV (5.2 across c and 3.4 along c). The plasmon is given for light polarised across c, where the crystal conducts best. That polarisation's ε₁ first rises through zero at 1.05 eV, but with an ε₂ of 23 that is too damped to count as a plasmon. The lowest zero that is sharp, or has little loss, is the plasmon at 12.50 eV.", "Up to 8 eV, the mean ε₂ of the transitions between bands has local peaks of 25 at 1.2 eV and 30 at 2.2 eV. For light polarised across c, the ε₂ of the transitions between bands is already over 1 at 0.3 eV, the lowest energy that is looked at, so no onset is given. A clear window, in which it stays under 1 just above the plasmon, is looked for only where the plasmon lies under 5 eV.", "The absorption of a small sphere of it in water has no strong, clear peak between 0.5 and 5 eV, but rises to 45 μm² per μm³ by 5 eV. The sphere's plasmon needs ε₁ near −3.5 and a small ε₂.", "From 0.57 eV to 1.04 eV, ε₁ is negative for one polarisation and positive for another, and that is the widest of several such stretches. But to count as hyperbolic it has to be larger in size than ε₂ in both, and no such range is 0.05 eV wide. Within that stretch it comes nearest at 0.81 eV, where ε is −18 + 22i across c and 20 + 26i along c."]}, "run_times": {"this_property": ["r²SCAN single point with independent-particle optics (6 atoms, 588 k-points, 147-point k-mesh for the optics, 110 bands, k·p interpolation between the k-points): 56 s on 4 vCPUs (AMD EPYC)."]}}